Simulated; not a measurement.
{"formula": "Cs2RbCrO4", "space_group": "C2", "property": "relaxed structure and formation energy", "method": {"name": "r²SCAN+U (U = 1 eV on Cr)", "program": "dft", "known_error": "On oxides and halides with a U in our tests, it missed measured formation enthalpies by 0.03 eV per atom and volumes by 1% on average. Its competing phases and elements may have used any of our builds. Put on one zero, their energies agreed within 0.13 meV per atom in nine of ten, but about one magnetic run in fifty ended in another state."}, "notes": ["The hull is built from a list of measured and predicted phases of these elements, in the same method. Most of those were relaxed by a learned potential and then loosely by DFT, which in a few left the potential's cell as it was.", "The energies of the metals with a U, and of O₂, F₂ and Cl₂, each have a shift that is fitted to measured formation enthalpies.", "A label such as O1 counts that element's sites, in the structure's order.", "The formation energy is relative to bcc Cs, bcc Rb, Cr's fitted energy and O₂'s fitted energy.", "Our list of phases has no other structure of this formula, so none was compared.", "r²SCAN+U can choose the wrong magnetic order, or give one to a crystal that really has none.", "With a U, an order of the d orbitals can distort a crystal far more than it really does."], "caution": "Some of these results are doubtful; see the notes after them.", "values": {"formation_energy_eV_per_atom": -1.942, "energy_above_hull_meV_per_atom": 38, "band_gap_eV": 0.63, "gap_is_direct": false, "least_direct_gap_eV": 0.67, "density_g_per_cm3": 4.23, "volume_Å3_per_atom": 22.95, "magnetic_order": "ferromagnetic", "kind_of_order_is_decided_in_this_method": false, "net_moment_μB_per_formula_unit": 1.0, "dimensions_of_bonding": 3, "is_polar": true, "nearest_neighbours_Å": {"Cr–O": 1.7, "Rb–O": 2.64, "Cs–O": 2.91}, "neighbours": {"Cs": "7 O at 2.91 to 3.38 Å [1 more O at 3.98 Å]", "Rb": "4 O (2 at 2.64 and 2 at 2.91 Å) [RbO₄, all to one side, with angles of 82, 84, 85 and 161°]", "Cr": "4 O (2 at 1.70 and 2 at 1.71 Å) [CrO₄ tetrahedron, angles 107 to 115°]", "O1": "1 Cr at 1.71 Å, 1 Rb at 2.64 Å and 4 Cs at 3.05 to 3.32 Å", "O2": "1 Cr at 1.70 Å, 1 Rb at 2.91 Å and 3 Cs (1 at 2.91, 1 at 3.20 and 1 at 3.38 Å)"}, "shortest_distances_of_other_pairs_Å": {"Cs–Cr": 3.73, "Cs–Rb": 3.87}, "lowest_mixture_of_other_formulas": [{"formula": "Cs3CrO4", "space_group": "Pnma", "share_of_atoms": 0.667, "formation_energy_eV_per_atom": -1.981, "structure_is_by_analogy": true}, {"formula": "Rb3CrO4", "space_group": "Pnma", "share_of_atoms": 0.333, "formation_energy_eV_per_atom": -1.977, "structure_is_from": "Alexandria"}], "energy_above_that_mixture_meV_per_atom": 38}, "structure": {"cell": {"a": 10.681, "b": 6.707, "c": 6.357, "beta": 126.27}, "sites": [["Cs", "4c", 0.2413, 0, 0.2448], ["Rb", "2a", 0, 0.4898, 0], ["Cr", "2b", 0, 0.0533, 0.5], ["O", "4c", 0.0022, 0.2002, 0.7213], ["O", "4c", 0.167, 0.9178, 0.6564]], "relaxed_in": "r²SCAN+U (U = 1 eV on Cr)", "before_relaxation": {"source": "a calculated one from the Open Quantum Materials Database", "space_group": "Imm2", "cell": {"a": 6.243, "b": 8.648, "c": 6.508}, "sites": [["Cs", "4d", 0, 0.2403, 0], ["Rb", "2a", 0, 0, 0.4848], ["Cr", "2b", 0, 0.5, 0.4412], ["O", "4c", 0.2733, 0, 0.7896], ["O", "4d", 0, 0.3299, 0.5797]]}}, "notes_on_the_results": {"notes": ["DFT reaches this structure both by itself and after a learned potential has taken the relaxation's first steps. No distortion of lower symmetry was looked for, except any that an order of spins or orbitals brings, so the crystal may be unstable against one.", "Another state ties with parallel spins, which are shown by convention.", "The lowest orders that were compared lie within 1 meV per magnetic atom of each other, so in this method the crystal would order only below about 10 K, if at all, unless other pairs of spins couple more strongly.", "The crystal's relaxation began in space group Imm2 with 8 atoms in the primitive cell, and didn't keep that symmetry.", "The magnetic order is undecided, since the lowest states are too close to rank with confidence.", "The gap depends on the order: in r²SCAN+U and on the same k-points, another state, with opposed spins and no net moment, has a gap that is 0.13 eV wider.", "Occupations of the d shells' natural orbitals, out of 1 for each spin, with U = 1 eV on Cr: Cr, majority 0.96, 0.44, 0.42 × 2, 0.38 and minority 0.39, 0.38, 0.37, 0.34, 0.27.", "The electrons with a U may settle in several states, and this is the lowest that a search found in this cell. The orbitals with a U have less symmetry than the starting structure, and the atoms were free to follow.", "The band gap is indirect, from the zone-boundary point k = (1, 0, −0.5) to a point near k = (0.96, 0.39, −0.5). Both edges of the gap belong to the majority spin. The least direct gap within one spin lies at the zone-boundary point k = (1, 0, −0.5). Here k is in the reciprocal axes of the conventional cell.", "In our tests on oxides of tetravalent or pentavalent Cr, so narrow a gap in r²SCAN with a U was typically a quarter of HSE06's. So it may be several times too narrow, though the only one that we could set against measurement was too wide."]}, "run_times": {"relaxation_and_ground_state": ["The learned potential PET-OMat, first guess at the structure, which DFT may not use (8 atoms): 13 s on 4 vCPUs (AMD EPYC).", "r²SCAN+U single point, 15 runs: from 7 s (8 atoms, 3×3×3 k-mesh, spin-polarised, light settings) to 36 s (8 atoms, 60 k-points, spin-polarised) on 4 vCPUs (Intel Xeon), summing to 4.6 min.", "r²SCAN+U single point, 4 runs (spin-polarised): from 9 s (16 atoms, 32 k-points, light settings) to 23 s (16 atoms, 108 k-points) on 16 vCPUs (Intel Xeon), summing to 69 s.", "r²SCAN+U search for the lowest filling of the orbitals, 4 runs (8 atoms, 16 k-points, spin-polarised, light settings): 11 to 56 s each on 4 vCPUs (Intel Xeon), summing to 2.3 min.", "r²SCAN+U relaxation, 5 runs (8 atoms, spin-polarised): from 13 s (6×6×6 k-mesh, 2 steps) to 22 s (105 k-points, 6 steps) on 16 vCPUs, summing to 87 s.", "r²SCAN+U relaxation (8 atoms, 4×4×4 k-mesh, spin-polarised, 5 steps): 19 s on 4 vCPUs (Intel Xeon).", "r²SCAN+U single point with band energies, 2 runs (8 atoms, 6×6×6 k-mesh, spin-polarised): 24 s (bands at 48 k-points) and 34 s (bands at 241 k-points) on 16 vCPUs (Intel Xeon).", "Together these used 87 vCPU-minutes."]}}